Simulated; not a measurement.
{"formula": "Zr5Co4Ru", "space_group": "P4/mmm", "property": "magnetocrystalline anisotropy and orbital moments", "method": {"name": "r²SCAN with spin–orbit coupling, in the projected form, by second variation, summed by tetrahedra", "program": "dft", "known_error": "On 20 ferromagnetic metals in our tests, given their measured structures and orders, it had the measured easy direction for 16 and the anisotropy constant within a factor of two for 10, but another order can reverse its sign. r²SCAN has no unique form for spins that can tilt. On 60 random magnets with small cells, in the DFT code but with smearing, older PAW data and coarser k-meshes, the spin–orbit part in its multicollinear form, which we trust less, differed from the projected form's by a median of 21%, and had the other sign for 6. In the projected form, second variation came within 10% of self-consistent runs for 56 of the 58 of those that had both."}, "notes": ["The anisotropy is for 0 K, and includes the dipolar energy. We haven't tested the orbital moments against measurements.", "An element's sites are numbered as they come in the structure.", "The remaining notes are on the crystal's structure and ground state.", "r²SCAN puts the magnetic metals Cr, Fe and Co too low in energy beside many of their compounds, so one that has been made can seem unstable, most of all where that element is among its competing phases.", "r²SCAN can give a metal moments that are too large, or that the real one lacks, and can choose the wrong order."], "caution": "Some of these results are doubtful; see the notes after them.", "structure": {"cell": {"a": 3.22, "c": 16.101}, "sites": [["Zr", "1a", 0, 0, 0], ["Zr", "2g", 0, 0, 0.199], ["Zr", "2g", 0, 0, 0.3977], ["Co", "2h", 0.5, 0.5, 0.0991], ["Co", "2h", 0.5, 0.5, 0.2987], ["Ru", "1d", 0.5, 0.5, 0.5]], "relaxed_in": "r²SCAN", "starting_structure": "a calculated one from the Alexandria database"}, "values": {"anisotropy_constant_MJ_per_m3": -0.032, "anisotropy_energy_meV_per_magnetic_atom": -0.0084, "easy_plane_at_right_angles_to": "c", "direction_is_clear_of_the_k_point_error": false, "spin_magnetisation_T": 0.29, "orbital_moments_μB": {"spins along c": {"Zr1": -0.012, "Zr2": -0.012, "Zr3": -0.004, "Co1": 0.054, "Co2": 0.054, "Ru": -0.003}, "spins along a": {"Zr1": -0.012, "Zr2": -0.012, "Zr3": -0.006, "Co1": 0.054, "Co2": 0.053, "Ru": 0.003}}}, "ground_state": {"method": "r²SCAN", "program": "dft", "energy_above_hull_meV_per_atom": 4, "magnetic_order": "ferromagnetic"}, "notes_on_the_results": {"notes": ["Spin–orbit coupling is added to the collinear state by second variation. In r²SCAN the spin moments within atomic spheres are Zr1 −0.22, Zr2 −0.21, Zr3 −0.10, Co1 1.53, Co2 1.52 μB.", "The spins come out lying in the plane at right angles to c. Along c they cost 0.0084 meV per magnetic atom more, so K = −0.0322 MJ/m³, to within about 0.0220 from the k-points and how they are summed. K is too near its error, so which direction is easier isn't settled.", "In meV per magnetic atom, the energy along a less that along c is made of −0.0031 from spin–orbit coupling in second variation with smearing, −0.0024 from removing the smearing and −0.0029 from the dipolar fields between the atoms (without a sample's shape). Half the change in each element's spin–orbit energy is Zr +0.0022, Co −0.0042, Ru −0.0013. That splits what two elements cause together equally between them, and would add up to the first part if second order were exact. The shares leave out what removing the smearing adds, so they are at best a rough guide to which element causes the anisotropy.", "Orbital moments are means over a site's atoms, projected on orthogonalised (Löwdin) atomic orbitals, in second variation, and positive where parallel to the atom's spin.", "The anisotropy field 2|K|/M would be 0.281 T, but no field, magnetic hardness or energy product is given as a value, since K's sign isn't settled.", "The dipolar part is summed over the spin density of the run without spin–orbit coupling. It leaves out each atom's field on itself, taking an atom to be all the points that lie nearest to it. With touching spheres as the atoms, it would be −0.0028 meV per magnetic atom, in place of −0.0029.", "In its projected form, r²SCAN sees the spin density only along the direction that is being tested, so a tilt of the spins away from that direction has no exchange field.", "The finest k-mesh has 2,304 points. The directions' energies are summed on it by tetrahedra, which have no smearing but converge more slowly with the k-mesh. The density, the spin and orbital moments and the elements' shares have a Gaussian smearing of 0.1 eV. The PAW data and the cutoff, of 561 eV, are the defaults of the DFT code."]}, "run_times": {"this_property": ["r²SCAN single point (10 atoms, 288 k-points, spin-polarised): 50 s on 4 vCPUs (Intel Xeon).", "NumPy and SciPy, dipolar sum over the spin density: 12 s on 4 vCPUs (Intel Xeon).", "r²SCAN single point with force-theorem magnetic anisotropy, continued from the converged state (10 atoms, 288 k-points, 2,304-point k-mesh for the non-self-consistent bands, spin-polarised): 8.7 min on 4 vCPUs (Intel Xeon).", "Together these used 39 vCPU-minutes."]}}